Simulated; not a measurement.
{"formula": "Hf3TaNi12", "space_group": "P4/mmm", "property": "plasma frequency and Fermi velocity", "method": {"name": "r²SCAN", "program": "The DFT code and BoltzTraP2 26.3.1", "known_error": "In our tests on 28 metals, its plasma frequencies missed the measured ones by 13% in the median and were mostly too high, most of all in the magnets Fe and FeSn, at 1.7 and 2.6 times the measured."}, "notes": ["BoltzTraP2 interpolated the bands from 1710 irreducible k-points. The sums over the Fermi surface are at 300 K, without spin–orbit coupling. The plasma frequency is Drude's, unscreened. All electrons are taken to have one mean free path λ, which isn't calculated. Correlations that make electrons heavier are left out."], "values": {"plasma_frequency_eV": 2.08, "rms_fermi_velocity_1e5_m_per_s": 1.63, "resistivity_times_mean_free_path_1e-16_ohm_m2": 24.7, "lowest_plasma_frequency_eV": 1.53, "highest_plasma_frequency_eV": 2.3, "resistivity_times_mean_free_path_along_best_axis_1e-16_ohm_m2": 19.9, "resistivity_times_mean_free_path_along_worst_axis_1e-16_ohm_m2": 47.0}, "structure": {"cell": {"a": 3.688, "c": 14.712}, "sites": [["Hf", "1a", 0, 0, 0], ["Hf", "2g", 0, 0, 0.2513], ["Ta", "1b", 0, 0, 0.5], ["Ni", "1c", 0.5, 0.5, 0], ["Ni", "1d", 0.5, 0.5, 0.5], ["Ni", "2h", 0.5, 0.5, 0.2531], ["Ni", "4i", 0, 0.5, 0.1262], ["Ni", "4i", 0, 0.5, 0.3795]], "relaxed_in": "r²SCAN", "starting_structure": "a calculated one from the Alexandria database"}, "ground_state": {"method": "r²SCAN", "program": "dft", "energy_above_hull_meV_per_atom": 72, "magnetic_order": "none"}, "notes_on_the_results": {"notes": ["The plasma frequency is 2.30 eV in the ab plane and 1.53 along c, with a root mean square of 2.08. On their own k-mesh, these sums have 0.77 states per eV and atom at the Fermi level.", "The resistivity times λ is 19.9 × 10⁻¹⁶ Ω m² in the ab plane and 47.0 along c, with a harmonic mean of 24.7."]}, "run_times": {"this_property": ["r²SCAN single point with band energies, 12 runs (16 atoms, 256 k-points): from 7 s (bands at 56 k-points) to 68 s (bands at 570 k-points) on 16 vCPUs, summing to 8.9 min.", "BoltzTraP2, band interpolation and Boltzmann transport, 5 runs (16 atoms, 10 bands): from 16 s (110 irreducible k-points) to 30 s (1,710 irreducible k-points) on 4 vCPUs (AMD EPYC), summing to 1.7 min.", "Together these used 2.5 vCPU-hours."]}}